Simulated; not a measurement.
{"formula": "CsLiBr2", "space_group": "P4/nmm", "property": "effective masses", "method": {"name": "r²SCAN+rVV10 without spin–orbit coupling or phonons, as the bare bands' conductivity masses, averaged over each edge's carriers at 300 K", "program": "The DFT code and BoltzTraP2 26.3.1", "known_error": "In our tests against HSE06 with spin–orbit coupling, r²SCAN's mean masses were 8% off for the electrons of 12 semiconductors and 13% off for the holes of nine, which were mostly too light."}, "notes": ["A carrier's mass is the harmonic mean over directions.", "The distance to the next band is the least at one k-point, among the states within 0.1 eV of the edge.", "Spin–orbit coupling splits a degenerate valence top, and can make the holes' density-of-states mass lighter.", "Values are capped at 50 mₑ. A heavier mass is only rough, and the interpolation's noise can make it far too light.", "The remaining notes are on the crystal's structure and ground state.", "The gap of a halide in r²SCAN+rVV10 is typically 25 to 35% too narrow, by our tests."], "caution": "Some of these results are doubtful; see the notes after them.", "values": {"electron_mass_mₑ": 0.37, "electron_masses_by_direction_mₑ": {"in the ab plane": 0.36, "along c": 0.38}, "electron_density_of_states_mass_mₑ": 0.36, "effective_density_of_conduction_states_at_300_K_per_cm3": 5.5e+18, "conduction_bottom_at": "Γ", "distance_to_the_next_conduction_band_eV": 0.34, "hole_mass_mₑ": 0.89, "hole_masses_by_direction_mₑ": {"in the ab plane": 0.59, "along c": "over 50"}, "hole_density_of_states_mass_mₑ": 4.3, "effective_density_of_valence_states_at_300_K_per_cm3": 2.2e+20, "valence_top_at": "A", "distance_to_the_next_valence_band_eV": 0.0}, "structure": {"origin_choice": 2, "cell": {"a": 5.135, "c": 9.798}, "sites": [["Cs", "2c", 0.25, 0.25, 0.2982], ["Li", "2c", 0.25, 0.25, 0.9157], ["Br", "2a", 0.75, 0.25, 0], ["Br", "2c", 0.25, 0.25, 0.6627]], "relaxed_in": "r²SCAN+rVV10", "starting_structure": "a calculated one from the Materials Project"}, "ground_state": {"method": "r²SCAN+rVV10", "program": "dft", "energy_above_hull_meV_per_atom": 1, "magnetic_order": "none"}, "notes_on_the_results": {"notes": ["Holes, whose edge lies at A: 0.59 mₑ in the ab plane and over 430 along c, with a harmonic mean of 0.89. Their density-of-states mass, with all bands and valleys, is 4.31 mₑ. Two bands meet at the edge.", "With spin–orbit coupling the valence top is at M, so the holes' masses may differ from these."]}, "run_times": {"this_property": ["r²SCAN+rVV10 single point with band energies, 2 runs (8 atoms, 75 k-points): 7 s (bands at 1 k-point) and 8 s (bands at 30 k-points) on 4 vCPUs (AMD EPYC).", "r²SCAN+rVV10 single point with band energies, 5 runs (8 atoms, 75 k-points): from 6 s to 8 s (both of those: bands at 320 k-points) on 16 vCPUs (AMD EPYC), summing to 35 s.", "BoltzTraP2, band interpolation and Boltzmann transport (8 atoms, 6 bands, 632 irreducible k-points): 11 s on 4 vCPUs (AMD EPYC).", "Together these used 11 vCPU-minutes."]}}